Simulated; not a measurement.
{"formula": "IrVSe4", "space_group": "Cm", "property": "Bader charges", "method": {"name": "r²SCAN+rVV10, with Bader's analysis of the density", "program": "our DFT code", "known_error": "In our tests on over 100 crystals, our DFT code's and VASP's mean charges of an element differed by 0.01 e in the median, and by about 0.3 e at most, in perchlorates, where our DFT code's match a calculation with all the electrons."}, "notes": ["Sites are numbered by element in the order of the structure's list, and are given only where an element's atoms differ by 0.05 e or more.", "A Bader charge is not an oxidation state: in a salt it's usually smaller, and in an alloy it also counts how the atoms share the space.", "Our own script averages the atoms' charges, and gives any maximum of the density on a bond between two like atoms of a non-metal or metalloid to those atoms.", "Electrons between the atoms, as in an electride, count as an atom's unless the density has a maximum there.", "The values leave out spin–orbit coupling."], "caution": "The crystal's structure or ground state is in some doubt; see the notes after the results.", "structure": {"cell": {"a": 13.05, "b": 3.512, "c": 5.777, "beta": 110.95}, "sites": [["Ir", "2a", 0, 0, 0], ["V", "2a", 0.4915, 0, 0.596], ["Se", "2a", 0.1021, 0, 0.4609], ["Se", "2a", 0.3931, 0, 0.1149], ["Se", "2a", 0.634, 0, 0.9801], ["Se", "2a", 0.8579, 0, 0.5812]], "relaxed_in": "r²SCAN+rVV10", "starting_structure": "a calculated one from the Alexandria database"}, "values": {"mean_charges_e": {"Ir": 0.13, "V": 1.42, "Se": -0.39}, "charges_of_unlike_sites_e": {"Se1": -0.47, "Se2": -0.28, "Se3": -0.32, "Se4": -0.48}, "mean_basin_volumes_Å3": {"Ir": 16.4, "V": 9.3, "Se": 24.5}}, "ground_state": {"method": "r²SCAN+rVV10", "program": "our DFT code", "energy_above_hull_meV_per_atom": 8, "magnetic_order": "none"}, "notes_on_the_results": {"notes": ["The remaining notes are on the crystal's structure and ground state.", "The ground state's bands, in r²SCAN+rVV10, touch or overlap only slightly, and that functional can close a real gap.", "Spin–orbit coupling takes the ground state's density of states at the Fermi level from 0.06 to 0.09 per eV per atom."]}, "run_times": {"this_property": ["Our DFT code, r²SCAN+rVV10 single point with Bader charges (6 atoms, 768 k-points): 21 s on 16 vCPUs (AMD EPYC)."]}}